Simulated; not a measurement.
{"formula": "Ti2S3", "space_group": "C2/m", "property": "magnetic ground state among collinear orders", "method": {"name": "r²SCAN", "program": "dft", "known_error": "On metals with no moment on V to Ni or in an f shell in our tests, it told rightly whether a magnet has a net moment or is an antiferromagnet in 4 of 7, gave moments to 7 of 18 that have no magnetic order, and made weak magnets' moments several times too large. Its competing phases and elements may have used one too. Put on one zero, their energies agreed within 0.13 meV per atom in nine of ten, but about one magnetic run in fifty ended in another state."}, "notes": ["The moments are spins alone, and a site's is that within a sphere whose radius is about 0.4 of its atom's shortest bond.", "A label such as Ti1 counts that element's sites, in the structure's order.", "The crystal lies 22 meV per atom above another structure of this formula, one built by analogy with a form of Hf₂Se₃, in space group Cc."], "caution": "Some of these results are doubtful; see the notes after them.", "values": {"magnetic_order": "antiferromagnetic", "kind_of_order_is_decided_in_this_method": false, "net_moment_μB_per_formula_unit": 0.0, "site_moments_μB": {"Ti1": [0.11, -0.11], "Ti3": [0.23, -0.23]}, "list_of_orders": [{"order": "the ground state's order (spins opposed in all of the Ti3–Ti3 pairs at 6.00 Å)", "energy_meV_per_magnetic_atom": -2.4}, {"order": "parallel spins (0.1 μB on Ti)", "energy_meV_per_magnetic_atom": -1.6}, {"order": "no moments", "energy_meV_per_magnetic_atom": 0}]}, "structure": {"cell": {"a": 5.955, "b": 10.313, "c": 6.026, "beta": 109.14}, "sites": [["Ti", "2a", 0, 0, 0], ["Ti", "2d", 0, 0.5, 0.5], ["Ti", "4g", 0, 0.3257, 0], ["S", "4i", 0.2526, 0, 0.7553], ["S", "8j", 0.2498, 0.333, 0.7437]], "relaxed_in": "r²SCAN", "starting_structure": "a calculated one from the Materials Project"}, "ground_state": {"method": "r²SCAN", "program": "dft", "energy_above_hull_meV_per_atom": 22}, "notes_on_the_results": {"notes": ["By their coarse meshes of k-points, the list's energies can be several meV off.", "The magnetic order is undecided, since the lowest states are too close to rank with confidence. The values are for one of them. Spins are parallel out to 5.95 Å, and opposed in all of the Ti3–Ti3 pairs at 5.99 Å and in all at 6.03 Å. The spins form alternating (001) layers, 5.7 Å apart. Only some starts reach its moments, and DFT often gives such a metal moments that the real one lacks, so this one's may not be real.", "This is the lowest state found from nine collinear starts. The list's distances and energies, per magnetic atom, are from rougher runs with fewer k-points, on the structure relaxed from parallel spins. With the two compared states relaxed and with the full k-points, this state lies 1.8 meV per magnetic atom below the state without moments. The atoms that count as magnetic here are half of the Ti."]}}